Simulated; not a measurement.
{"series": "Ru(C6H6)(chd)* + O* → Ru(chd)* + cyclo[CH(O)CHCHCHCHCH]* (chd is 1,3-cyclohexadiene, C6H8) (C6H6 is benzene, C6H6), on the clean faces of conductors", "what_changes": "the face", "about": "These values are gathered from the members' own records, and the series may have further members that aren't given here. A pair of members is compared in the methods that have both. The methods disagree on it if two put it in opposite orders, each by more than any stated margin, and it's otherwise too close to tell if one is within that margin. Signs are counted likewise. A percentage is null where the mean size is within the margin. Agreement between methods doesn't show that they're right.", "quantities": [{"quantity": "the reaction's energy, in eV", "methods_and_checks": ["Plane-wave PAW DFT. rev-vdW-DF2 made the structures and vibrations, from starts that learned potentials proposed, and r²SCAN+rVV10, optB88-vdW and RPBE are single points on those structures. optB88-vdW is close kin to rev-vdW-DF2, so their agreement shows little, and RPBE has no dispersion, so it binds large fragments too weakly. A star marks what is adsorbed. Each fragment is alone in its cell on a clean face, where a film that grows is crowded and rough. Energies are electronic, with no zero-point energy unless they say so. Against 9 binding energies of H, O and small molecules on Ru, Rh and Ir, derived from measurements, the mean absolute error was 0.33 eV (29% of the mean size) in rev-vdW-DF2, 0.49 (43%) in r²SCAN+rVV10, 0.33 (29%) in optB88-vdW and 0.29 (25%) in RPBE. In rev-vdW-DF2, all of them were too strong. RPBE's error is mostly that of NH₃ and two alkanes, which it binds too weakly or not at all. In rev-vdW-DF2, 7 differences between them of over 0.2 eV (0.61 on average) were 25% off, and 100% had the right sign. So rev-vdW-DF2 missed our pass mark (0.2 eV and 25%, with differences under 50% off and 85% right in sign). Trends between faces are barely tested. No measured case had a halogen, a precursor or a large ligand, or was on Mo or a compound. In all 26 whole reactions that were checked against tabulated enthalpies (of metal halides, carbonyls and RuO₄), all four methods put the way from the gaseous precursor to the film too far uphill, by a mean 1.6 to 1.9 eV a molecule (47% to 57% of the mean size). Their spread doesn't show this error, and how it's shared among the steps is unknown."], "members": [{"member": "Ru(0001)", "note": "Ru(C6H6)(chd)* is taken as it lands from the gas, with no full bond from its Ru to the slab. A form with one may be much lower, and may be the one in which it lands on another face.", "rev-vdW-DF2": -1.17, "r²SCAN+rVV10": -1.21, "optB88-vdW": -1.2, "RPBE": -0.72}, {"member": "Ru(10-11)", "note": "Ru(C6H6)(chd)* is taken as it lands from the gas, with no full bond from its Ru to the slab. A form with one may be much lower, and may be the one in which it lands on another face. Ru(chd)* has a ring that lies on the slab, and holds its Ru by only one carbon, so it's well on the way to splitting.", "rev-vdW-DF2": -2.13, "r²SCAN+rVV10": -2.37, "optB88-vdW": -2.09, "RPBE": -0.96}, {"member": "Ru(10-15)", "note": "Ru(C6H6)(chd)* has a ring that lies on the slab, and holds its Ru by only one carbon, so it's well on the way to splitting.", "rev-vdW-DF2": -0.6, "r²SCAN+rVV10": -0.59, "optB88-vdW": -0.67, "RPBE": -0.72}], "agreement": {"margin": 0.05, "all methods but RPBE": {"on_each_member's_sign": {"agree": 3, "disagree": 0}, "on_each_pair's_order": {"agree": 3, "disagree": 0}}, "all methods": {"on_each_member's_sign": {"agree": 3, "disagree": 0}, "on_each_pair's_order": {"agree": 2, "disagree": 0, "too_close_to_tell": 1}}, "r²SCAN+rVV10 against rev-vdW-DF2": {"on_each_member's_sign": {"agree": 3, "disagree": 0}, "on_each_pair's_order": {"agree": 3, "disagree": 0}, "mean_difference": -0.09, "mean_absolute_difference_as_percent_of_the_mean_size": 7.4, "mean_absolute_difference_in_changes_between_members_as_percent_of_their_mean_size": 16.3}, "optB88-vdW against rev-vdW-DF2": {"on_each_member's_sign": {"agree": 3, "disagree": 0}, "on_each_pair's_order": {"agree": 3, "disagree": 0}, "mean_difference": -0.02, "mean_absolute_difference_as_percent_of_the_mean_size": 3.6, "mean_absolute_difference_in_changes_between_members_as_percent_of_their_mean_size": 7.2}, "RPBE against rev-vdW-DF2": {"on_each_member's_sign": {"agree": 3, "disagree": 0}, "on_each_pair's_order": {"agree": 2, "disagree": 0, "too_close_to_tell": 1}, "mean_difference": 0.5, "mean_absolute_difference_as_percent_of_the_mean_size": 44.6, "mean_absolute_difference_in_changes_between_members_as_percent_of_their_mean_size": 84.3}}}, {"quantity": "the barrier, as the rise from the reactants to the highest of them, the top and the products, in eV", "methods_and_checks": ["Plane-wave PAW DFT. rev-vdW-DF2 made the structures and vibrations, from starts that learned potentials proposed, and r²SCAN+rVV10, optB88-vdW and RPBE are single points on those structures. optB88-vdW is close kin to rev-vdW-DF2, so their agreement shows little, and RPBE has no dispersion, so it binds large fragments too weakly. A star marks what is adsorbed. Each fragment is alone in its cell on a clean face, where a film that grows is crowded and rough. Energies are electronic, with no zero-point energy unless they say so. Against 15 barriers of small molecules on Ru, Rh, Ir and NiAl, derived from measurements (three are those of functionals that match molecular beams, one of them RPBE), the mean absolute error was 0.41 eV (46% of the mean size) in rev-vdW-DF2, 0.50 (55%) in r²SCAN+rVV10, 0.35 (39%) in optB88-vdW and 0.16 (18%) in RPBE. On average rev-vdW-DF2 put the 7 from the gas 0.56 eV (77%) too low, the 5 splittings on the surface 0.29 eV (31%) too low and the 3 recombinations 0.28 eV (22%) too high. In rev-vdW-DF2, 29 differences between them of over 0.2 eV (0.87 on average) were 58% off, and 86% had the right sign. So rev-vdW-DF2 missed our pass mark (0.2 eV and 25%, with differences under 50% off and 85% right in sign). RPBE met it. Trends between faces are barely tested. No measured case had a halogen, a precursor or a large ligand, or was on Mo or a silicide. In all 26 whole reactions that were checked against tabulated enthalpies (of metal halides, carbonyls and RuO₄), all four methods put the way from the gaseous precursor to the film too far uphill, by a mean 1.6 to 1.9 eV a molecule (47% to 57% of the mean size). Their spread doesn't show this error, and how it's shared among the steps is unknown."], "members": [{"member": "Ru(0001)", "note": "On the lowest proposed path DFT couldn't converge this step's saddle, so the barrier is only an estimate, which may be too high or too low. Ru(C6H6)(chd)* is taken as it lands from the gas, with no full bond from its Ru to the slab. A form with one may be much lower, and may be the one in which it lands on another face. ", "r²SCAN+rVV10": 1.29, "optB88-vdW": 1.21}, {"member": "Ru(10-11)", "note": "On the lowest proposed path DFT couldn't converge this step's saddle, so the barrier is only an estimate, which may be too high or too low. Ru(C6H6)(chd)* is taken as it lands from the gas, with no full bond from its Ru to the slab. A form with one may be much lower, and may be the one in which it lands on another face. Ru(chd)* has a ring that lies on the slab, and holds its Ru by only one carbon, so it's well on the way to splitting.", "r²SCAN+rVV10": 1.03, "optB88-vdW": 1.09, "RPBE": 1.15}, {"member": "Ru(10-15)", "note": "The Ru–C distance is already 2.66 Å in the minimum before this saddle, which is past what counts as a bond. Ru(C6H6)(chd)* has a ring that lies on the slab, and holds its Ru by only one carbon, so it's well on the way to splitting.", "r²SCAN+rVV10": 2.46, "optB88-vdW": 2.07, "RPBE": 2.13}]}]}